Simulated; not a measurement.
{"formula": "Ag4IBr2Cl", "space_group": "I-42m", "property": "refractive index and optical absorption", "method": {"name": "r²SCAN+rVV10 by independent particles, moved to HSE06's gap, without excitons, local fields, phonons or spin–orbit coupling", "program": "dft", "known_error": "In our tests on 54 crystals with direct gaps over 1.2 eV, it missed the refractive index measured below the gap by 3% on average, while Abbe numbers were about a quarter too high, and absorption near the edge was often only half the measured."}, "notes": ["The onsets share the error of HSE06's gap. In our tests on 80 compounds of Cu or Ag, HSE06 missed the measured gap by 0.35 eV on average, and was usually too narrow.", "The remaining notes are on the crystal's structure and ground state.", "r²SCAN+rVV10 puts Cu's and Ag's filled d levels too high, so such a compound's gap is typically 1 to 2 eV too narrow, and can close."], "caution": "Some of these results are doubtful; see the notes after them.", "values": {"refractive_index_at_long_wavelengths": 2.01, "electronic_permittivity": 4.02, "refractive_index_at_589_nm": 2.11, "refractive_index_at_589_nm_by_polarisation": {"across c": 2.1, "along c": 2.13}, "birefringence_at_long_wavelengths": 0.023, "birefringence_at_589_nm": 0.024, "abbe_number": null, "onset_of_direct_absorption_at_1_per_μm_eV": 2.48, "onset_above_band_gap_eV": 0.03, "onset_of_direct_absorption_at_10_per_μm_eV": 4.21, "direct_absorption_at_589_nm_per_μm": 0, "efficiency_of_an_ideal_solar_cell_0.5_μm_thick_by_direct_absorption_percent": 12.7}, "structure": {"cell": {"a": 6.099, "c": 12.828}, "sites": [["Ag", "8i", 0.2341, 0.2341, 0.3749], ["I", "2a", 0, 0, 0], ["Br", "4d", 0, 0.5, 0.25], ["Cl", "2b", 0, 0, 0.5]], "relaxed_in": "r²SCAN+rVV10", "starting_structure": "a calculated one from the Alexandria database"}, "ground_state": {"method": "r²SCAN+rVV10", "program": "dft", "energy_above_hull_meV_per_atom": 67, "magnetic_order": "none"}, "notes_on_the_results": {"notes": ["Every transition is moved up by 0.93 eV, which makes the least direct gap 2.45 eV, as in HSE06. That is also its band gap.", "The transition across r²SCAN+rVV10's least direct gap, at Γ, is allowed: its Kane energy 2|p|²/m is 2.40 eV, as a mean over polarisations (3.6 across c and 0.00 along c). That is summed over the 2 transitions within about 0.03 eV of the lowest. Another strong transition lies only 0.06 eV higher, and isn't counted.", "The polarisations' onsets lie close together: their spread, from where one reaches 1 per μm to where all do, is 0.05 eV.", "Up to 9 eV, the mean ε₂, smoothed by 0.1 eV, has a peak of 6.7 at 8.0 eV.", "The mean index rises by 0.1653 from 656 to 486 nm, for an Abbe number of 6.7, which doesn't count, since the crystal absorbs at or near those wavelengths.", "Sunlight (AM1.5G) offers 6.8 mA/cm² above the band gap of 2.45 eV, of which a film 500 nm thick on a mirror, with no reflection at its front, absorbs 6.4. With only the radiative loss of a perfect absorber with that gap, a film's efficiency would be 12.7%.", "Spin–orbit coupling, which is left out, narrows the least direct gap by 0.12 eV, and may move the onsets by as much."]}, "run_times": {"this_property": ["HSE06 single point with band energies (8 atoms, 75 k-points, bands at 2 k-points): 23 s on 16 vCPUs (AMD EPYC).", "r²SCAN+rVV10 single point with independent-particle optics (8 atoms, 75 k-points, 100 bands, k·p interpolation between the k-points): 24 s on 4 vCPUs (AMD EPYC).", "r²SCAN+rVV10 single point with independent-particle optics (8 atoms, 75 k-points, 1 k-point for the optics, 16 empty bands): 27 s on 4 vCPUs (AMD EPYC).", "Together these used 9.5 vCPU-minutes."]}}